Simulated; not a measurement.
{"material": "amorphous Mg₀.₆Zr₀.₄O₁.₄ on Ge₇Sn", "family": "amorphous insulators on silicon, germanium and other cubic channels", "design": {"channel": "Ge7Sn", "host": "Mg", "guest": "Zr", "share": 0.4, "nitrogen": 0}, "what": "band alignment of amorphous Mg₀.₆Zr₀.₄O₁.₄ and Ge₇Sn(001), as the mean of 10 stacks", "method": "A stack is periodic, with two abrupt interfaces on Ge₇Sn(001), and has no native oxide, interlayer, hydrogen or fixed charge. The insulator has just enough extra anions to take the electrons of the faces' cut bonds. The channel is an unstrained, ordered cell of eight atoms, and not a random alloy. The insulator was melted and quenched between the faces by the learned potential PET-MAD, with every mass set to 25 u, under restraints that keep the channel whole, its back bonds free of anions, the anions apart and the film unpolarised. Then r²SCAN relaxed it for up to about eight steps at one k-point, with the channel's inner planes held, and lined up the two sides by the potentials at their atoms. The insulator's edges are medians over 6 cells of the glass alone, which PET-MAD quenched and r²SCAN relaxed. They are from PBE0 with 1/ε∞ of exact exchange, in one snapshot of PET-MAD's zero-point and 300 K vibrations. The channel's edges are HSE06's at r²SCAN's lattice, with the valence edge raised as spin–orbit coupling raises r²SCAN's. The code is our DFT code, but for the channel's lattice and spin–orbit shift and the glass's ε∞, which are VASP's. The optical permittivity is from r²SCAN in VASP.", "check_against_measurements": {"summary": "This method failed its check, against internal photoemission from one group on 12 channels and photoemission from seven groups on silicon. Between channels, a change in the insulator's conduction edge over the channel's valence edge was 0.68 eV off (root mean square), where 0.5 was allowed and predicting no change gives 0.70. A change of insulator was 0.69 eV off for electrons, against 0.64, and 0.87 for holes, against 0.92. Without silica, both were about twice as far off as predicting no change. Against internal photoemission, the conduction edges of insulators other than silica lay 0.5 eV too low on silicon, on average, and 0.5 eV too high on germanium. Barriers for holes were 0.7 eV too high on average, and Al₂O₃'s and HfO₂'s on silicon 0.9 to 2.3 eV too high. Nine of the alloy channels weren't compared, SiGe among them. The channel's gap, which the barrier for electrons subtracts, is unchecked, as are the density, the permittivity and the bonds.", "properties": {}}, "caveats": ["The potential feels no long-range field, and it sets where the ions near the interface end up, and so the interface's dipole. Melting eight pairs again in r²SCAN moved their mean barriers by up to 0.7 eV, and the standard errors leave that out.", "A stack has a gap if r²SCAN gives it over 0.3 eV at its one k-point. The others are averaged in, and the mean is unsound if they are the majority.", "By our own rule, a cell is partly crystallised if its cations' strongest Bragg peak is over half a perfect crystal's. Glassy ones have 0.15 to 0.4 of it, and some lie between.", "The hybrid's gaps of these glasses can miss those of real films by about 2 eV either way. Silica's is 9.9 eV against a measured 8.9 (Afanas'ev and Stesmans, 2000)."], "caution": "Some of these results are doubtful; see the notes after them.", "percent_of_stacks_with_a_gap": 100.0, "channel_gap_ev": 0.019, "values": {"electron_barrier_ev": 2.922, "hole_barrier_ev": 3.078, "insulator_gap_ev": 6.018, "density_g_cm3": 4.091, "optical_permittivity": 3.584}, "standard_errors_of_sampling": {"electron_barrier_ev": 0.138, "hole_barrier_ev": 0.132, "insulator_gap_ev": 0.078, "density_g_cm3": 0.042, "optical_permittivity": 0.044}, "standard_deviation_between_stacks_ev": 0.372, "with_the_glass_edges_from": {"r2scan": {"electron_barrier_ev": 2.37, "hole_barrier_ev": 1.877}, "hse06": {"electron_barrier_ev": 2.634, "hole_barrier_ev": 2.637}, "dielectric_dependent_pbe0_at_rest": {"electron_barrier_ev": 3.06, "hole_barrier_ev": 3.236}}, "partly_crystallised_but_counted_with_the_rest": {"stacks": "0 of 10", "cells_of_the_glass": "1 of 6"}, "definitions": "The barrier for holes is the channel's valence edge less the insulator's, and that for electrons is the insulator's conduction edge less the channel's. By our own rule, the glass's valence edge passes over one filled level for every 20 anions, which in oxides usually puts it 0.2 to 0.7 eV under the highest, and with nitrogen can put it further. Its conduction edge passes over up to as many empty levels that are spread over fewer than ten atoms.", "notes_on_the_results": {"caveats": ["The channel has next to no gap in this calculation, and any that the real one has would lower the barrier for electrons."]}, "run_times": ["r²SCAN and HSE06 on the channel's crystal in our DFT code (8 atoms): 55 s on 16 vCPUs (Intel Xeon).", "melt, quench and vibrations of the glass with PET-MAD, 6 runs (113 atoms): 1,947 to 2,046 s each on 4 vCPUs (AMD EPYC).", "r²SCAN relaxation of the glass in our DFT code, 6 runs (113 atoms): 136 to 338 s each on 16 vCPUs (AMD EPYC, Intel Xeon).", "levels of the glass in our DFT code, once with HSE06 and twice with dielectric-dependent PBE0, 6 runs (113 atoms): 216 to 600 s each on 16 vCPUs (AMD EPYC, Intel Xeon).", "melt and quench of the insulator on the channel with PET-MAD, 10 runs (248 atoms): 419 to 1,731 s each on 16 vCPUs (AMD EPYC, Intel Xeon).", "r²SCAN relaxation of the stack in our DFT code, 10 runs (248 atoms): 406 to 639 s each on 16 vCPUs (Intel Xeon)."]}